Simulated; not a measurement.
{"formula": "GeClF3", "space_group": "P2_1", "property": "band gap", "method": {"name": "HSE06, without phonons or spin–orbit coupling, but for the values that name the coupling", "program": "dft", "known_error": "In our tests on crystals of molecules or rare-gas atoms, HSE06's gap was 2 to 4.6 eV narrower than our G₀W₀'s and 3.8 narrower than one measured band gap, though 0.3 above one edge of absorption."}, "notes": ["Coordinates of k are in the reciprocal axes of the conventional cell."], "values": {"band_gap_eV": 6.28, "gap_type": "indirect, but nearly direct", "valence_top_at": "zone-boundary point k = (0.5, 0, 0)", "conduction_bottom_at": "Γ", "least_direct_gap_eV": 6.3, "least_direct_gap_at": "Γ", "band_gap_with_spin_orbit_eV": 6.25}, "structure": {"cell": {"a": 6.138, "b": 4.595, "c": 6.375, "beta": 94.27}, "sites": [["Ge", "2a", 0.231, 0, 0.2772], ["Cl", "2a", 0.0955, 0.6207, 0.7788], ["F", "2a", 0.2443, 0.6291, 0.281], ["F", "2a", 0.3402, 0.1131, 0.5157], ["F", "2a", 0.394, 0.1105, 0.0896]], "relaxed_in": "r²SCAN+rVV10", "starting_structure": "a calculated one from the Alexandria database"}, "ground_state": {"method": "r²SCAN+rVV10", "program": "dft", "energy_above_hull_meV_per_atom": 26, "band_gap_eV": 5.2, "magnetic_order": "none"}, "notes_on_the_results": {"notes": ["The gap with spin–orbit coupling is HSE06's, less the 0.03 eV that the coupling takes from the gap in r²SCAN on this structure."]}, "run_times": {"this_property": ["HSE06 single point with band energies (10 atoms, 36 k-points, bands at 6 k-points): 21 s on 16 vCPUs (Intel Xeon).", "r²SCAN single point, 2 runs (10 atoms): 19 s (54 k-points) and 57 s (216 k-points) on 4 vCPUs (Intel Xeon).", "r²SCAN single point with band energies (10 atoms, 54 k-points, bands at 128 k-points): 12 s on 16 vCPUs (Intel Xeon).", "r²SCAN single point with band energies (10 atoms, 54 k-points, bands at 15 k-points): 21 s on 4 vCPUs (Intel Xeon).", "r²SCAN+SOC single point with band energies (10 atoms, 54 k-points, with a search for the band edges over many further k-points): 14 s on 16 vCPUs (AMD EPYC).", "Together these used 19 vCPU-minutes.", "Of these, the runs added for a study of the band edges with spin–orbit coupling (methods run: r²SCAN, r²SCAN+SOC) used 13 vCPU-minutes.", "A calculation may also rest on runs that weren't added for it."]}}